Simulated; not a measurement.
{"formula": "Cu3Mo2O8(OH)2", "space_group": "P-1", "property": "band gap", "method": {"name": "HSE06, without phonons or spin–orbit coupling", "program": "dft", "known_error": "In our tests on nine magnetic oxides of copper, HSE06's gap was always wider than the measured one, by 1.4 eV on average."}, "notes": ["Whether the gap is direct is judged in the zone of the magnetic cell, which is twice as large as the crystal's primitive cell and folds its bands.", "Excitations within a partly filled d shell can absorb light far below this gap.", "The remaining notes are on the crystal's structure and ground state.", "r²SCAN can choose the wrong magnetic order, or give one to a crystal that really has none."], "structure": {"cell": {"a": 5.385, "b": 5.59, "c": 7.547, "alpha": 103.6, "beta": 106.34, "gamma": 97.33}, "sites": [["Cu", "1a", 0, 0, 0], ["Cu", "2i", 0.2216, 0.5862, 0.1925], ["Mo", "2i", 0.3203, 0.7789, 0.6922], ["O", "2i", 0.0371, 0.7924, 0.7708], ["O", "2i", 0.1079, 0.3196, 0.9413], ["O", "2i", 0.2248, 0.7619, 0.4457], ["O", "2i", 0.4354, 0.9516, 0.1723], ["O", "2i", 0.4423, 0.5068, 0.7299], ["H", "2i", 0.2308, 0.3168, 0.868]], "relaxed_in": "r²SCAN", "starting_structure": "a measured one from the Crystallography Open Database"}, "values": {"band_gap_eV": 3.83, "gap_type": "direct", "least_direct_gap_eV": 3.83, "sizes_of_the_largest_moments_within_atomic_spheres_μB": {"Cu": 0.78}}, "ground_state": {"method": "r²SCAN", "program": "dft", "energy_above_hull_meV_per_atom": 0, "band_gap_eV": 1.28, "magnetic_order": "antiferromagnetic"}, "run_times": {"this_property": ["HSE06 single point with band energies (34 atoms, 24 k-points, bands at 5 k-points, spin-polarised): 2.4 min on 16 vCPUs (AMD EPYC)."]}}